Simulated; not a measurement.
{"property": "formation energy and charge levels of a defect in a 2D semiconductor or insulator", "host": "monolayer MoSe₂ (2H)", "formula": "MoSe2", "defect": "C on a site of Se", "symbol": "C_Se", "series": ["Atoms on a site of Se, in monolayer MoSe₂, with what is put in changing", "Monolayers with C on the site of an anion, with the host changing"], "method": "Plane-wave PAW DFT in our DFT code, on a free-standing monolayer that repeats only in its plane, with no symmetry and no vibrations. r²SCAN+rVV10 made 62 rough relaxations in a cell of 48 sites at one k-point, from different sites, remade bonds, random moves and net spins, and from the lowest neutral shapes among 120 relaxations in the learned potential PET-MAD and in another. r²SCAN+rVV10 relaxed the lowest few at each charge in the main cell of 108 sites at Γ, and HSE06, which has no dispersion here, relaxed the lowest few of those, and each charge's shape at the next. r²SCAN+rVV10 also tried HSE06's lowest. rev-vdW-DF2 relaxed only r²SCAN+rVV10's lowest, or failing that HSE06's. Each of these three functionals has its own lattice, which is held. Forces were brought under 0.025 eV/Å. The charges from −2 to +2 were tried. The screened hybrid is a single point on HSE06's structure. It is r²SCAN with a share of exact exchange that follows the sheet's calculated screening, from 6% at short range to 100% at long range. Spin–orbit coupling is only in the values that name it, which are single points with any moment along the normal. Each listed charge's lowest state in the main cell was tested by our DFT code's search for lower electronic states. A charged cell is corrected to a lone defect by our own form of the dielectric-slab correction (after Komsa and others, Phys. Rev. X 4, 031044), with r²SCAN+rVV10's static polarisabilities and the far atoms' potentials.", "lab_check_and_known_error": "This kind missed its lab check for levels, sites and ionisation energies, and passed it for the type of doping. The levels were measured by tunnelling in Mo and W dichalcogenides on substrates, while these sheets are free, and are themselves uncertain by 0.1 to 0.35 eV. With spin–orbit shifts added, HSE06's one-electron levels missed 21 measured depths by 0.30 eV on average (14% of the gap, against a mark of 10%), mostly by being shallower, and ordered 87% of clearly different pairs rightly. Its charge transition levels missed 12 by 0.29 eV (15%), the screened hybrid's by 0.27 (14%), and both ordered only 55% rightly. HSE06 had the measured type of doping in 24 of 26 cases, and the site, shape or spin in 10 of 14, some of them measured on thicker crystals, and two hosts' ionisation energies missed by 3% on average. Before doubtful measurements were set aside those were 25 of 29, 10 of 15 and, for three hosts, 6%. No formation energy was checked against a measurement. In r²SCAN+rVV10, and mostly in Mo and W dichalcogenides, a cell about twice as large moved formation energies and levels by 0.02 eV on average (under 1% of the mean energy or gap), though a shallow carrier's can move by 0.2. In that functional VASP repeated 49 formation energies to 0.02 eV on average (0.7% of their mean size), and 99 levels to under 0.01 eV (0.3% of the gap). In 59 cases from across this kind, a search with three times the starts found an HSE06 state that was over 0.1 eV lower (4% of a typical gap) at 10 of 195 charges, by up to 0.85 eV, though at none in a Mo or W dichalcogenide.", "definitions": "A defect counts as named while its guests stay near their sites and no other atom leaves its own by most of a bond. Other defects of the same atoms, such as swaps, weren't searched in full. Charge transition levels are thermodynamic, between the lowest shapes and spins found at each charge, and include the weakly screened energy of charging a sheet in vacuum. Of the band gaps, only the screened hybrid's and G₀W₀'s have that energy too, so a level just beyond another method's edge (a negative depth) can be inside a free sheet's gap. The screened hybrid's depths can be a few tenths of an eV too large, as its gap is mostly wider than G₀W₀'s and lacks spin–orbit coupling. A substrate or a dielectric would narrow the gap, and make donors and acceptors shallower. A carrier spreads over the cell if its mean weight on the outer half of the atoms is over 60% of that on all. A charge that is only such a carrier isn't counted, and a method that doesn't hold a charge has no value for its levels. A defect that is positive at mid-gap acts as a donor, and one that is negative as an acceptor, while a neutral one may still be a deep trap. There two charges are given where a level lies within 0.1 eV, and a neutral defect's spread carrier counts as given up. The screening length is 2π times the in-plane polarisability. One-electron levels are Kohn–Sham eigenvalues above that method's valence band, aligned by the far atoms with no charge correction. They're among the ten bands on either side of the last filled one, less those that spread over the cell. Without spin or spin–orbit coupling each holds two electrons. HSE06's solid reservoirs have r²SCAN+rVV10's cells, which are scaled to its own minimum unless they hold layers, chains or molecules. In a limit that is rich in one of the host's elements, the monolayer sets the other's, and no further compound is considered. A method in which the monolayer is unstable against its elements has no such limits. Heights count from the bent sheet, and nearest atoms are in Å from the defect's middle, with z along the normal. Moments are Hirshfeld's. A small v is a vacancy.", "notes": ["At the charge +2, r²SCAN+rVV10 didn't hold a further hole at the defect.", "In the screened hybrid the charge +1 is stable over less than 0.15 eV, which is within the method's error."], "host_values": {"lattice_constants_Å": {"HSE06": [3.281], "r²SCAN+rVV10": [3.304], "rev-vdW-DF2": [3.304]}, "bonds_in_HSE06_Å": {"Mo–Se": [2.51]}, "band_gap_eV": {"HSE06": 1.98, "screened hybrid": 2.44, "r²SCAN+rVV10": 1.57, "rev-vdW-DF2": 1.49, "r²SCAN+rVV10 with spin–orbit coupling": 1.46, "G₀W₀ from r²SCAN, on HSE06's structure": 2.18}, "valence_band_from_the_vacuum_eV": {"HSE06": -5.72, "screened hybrid": -5.99, "r²SCAN+rVV10": -5.58, "rev-vdW-DF2": -5.53, "r²SCAN+rVV10 with spin–orbit coupling": -5.48}, "static_screening_length_in_r²SCAN+rVV10_Å": 49.5, "carriers_trapped_by_the_perfect_sheet": {"about": "In the same cells and methods, the sheet with no defect was searched for a pair of holes or of electrons that traps itself, from joined atoms and broken bonds, and in HSE06 for a single carrier, from a few distortions. A positive depth means that they are lower trapped than in the band, and a negative one that the state is metastable. No barrier to trapping was calculated, and none of this was checked against a measurement.", "states": [{"carriers": "an electron", "structure_in_HSE06": "No bond is made or broken. The largest moment is 0.53 μB, on Mo.", "transition": "(0/-1)", "below_the_conduction_band_eV": {"HSE06": -0.29, "screened hybrid": -0.07}}]}, "formation_energy_eV_per_formula_unit": {"HSE06": -2.31, "r²SCAN+rVV10": -2.05, "rev-vdW-DF2": -1.85}}, "formation_energy_when_neutral_eV": {"from graphite and solid Se (P3_121)": {"HSE06": 3.45, "r²SCAN+rVV10": 3.3, "rev-vdW-DF2": 3.1}, "on the two limits": "They are lower bounds, since a guest's own compounds with the host's elements may form first, which can raise them by several eV.", "Mo-rich, with C from graphite": {"HSE06": 2.3, "r²SCAN+rVV10": 2.28, "rev-vdW-DF2": 2.18}, "Se-rich, with C from graphite": {"HSE06": 3.45, "r²SCAN+rVV10": 3.3, "rev-vdW-DF2": 3.1}}, "charge_with_the_Fermi_level_at_mid_gap": {"HSE06": "0", "screened hybrid": "0", "r²SCAN+rVV10": "0", "rev-vdW-DF2": "0"}, "charges_stable_within_the_gap": {"HSE06": [0, -1], "screened hybrid": [1, 0, -1]}, "charge_transition_levels": [{"transition": "(+1/0)", "from_the_vacuum_eV": {"HSE06": -5.94, "screened hybrid": -5.94}, "above_the_valence_band_eV": {"HSE06": -0.22, "screened hybrid": 0.05}, "below_the_conduction_band_eV": {"HSE06": 2.2, "screened hybrid": 2.39}}, {"transition": "(0/-1)", "from_the_vacuum_eV": {"HSE06": -4.34, "screened hybrid": -4.41, "r²SCAN+rVV10": -4.4, "rev-vdW-DF2": -4.38, "r²SCAN+rVV10 with spin–orbit coupling": -4.4}, "above_the_valence_band_eV": {"HSE06": 1.38, "screened hybrid": 1.58, "r²SCAN+rVV10": 1.18, "rev-vdW-DF2": 1.15, "r²SCAN+rVV10 with spin–orbit coupling": 1.08}, "below_the_conduction_band_eV": {"HSE06": 0.59, "screened hybrid": 0.86, "r²SCAN+rVV10": 0.39, "rev-vdW-DF2": 0.34, "r²SCAN+rVV10 with spin–orbit coupling": 0.38}}, {"transition": "(-1/-2)", "from_the_vacuum_eV": {"HSE06": -3.33, "screened hybrid": -3.37, "r²SCAN+rVV10": -3.43, "rev-vdW-DF2": -3.52, "r²SCAN+rVV10 with spin–orbit coupling": -3.43}, "above_the_valence_band_eV": {"HSE06": 2.39, "screened hybrid": 2.61, "r²SCAN+rVV10": 2.15, "rev-vdW-DF2": 2.01, "r²SCAN+rVV10 with spin–orbit coupling": 2.05}, "below_the_conduction_band_eV": {"HSE06": -0.41, "screened hybrid": -0.18, "r²SCAN+rVV10": -0.58, "rev-vdW-DF2": -0.52, "r²SCAN+rVV10 with spin–orbit coupling": -0.59}, "notes_on_the_results": {"caution": ["In HSE06 and the screened hybrid the perfect sheet's own level for trapped electrons is deeper than this one or within 0.2 eV of it, so in this step the defect holds them little better, if at all."]}}], "agreement_of_the_methods": "HSE06, r²SCAN+rVV10 and rev-vdW-DF2 agree on the sign of the formation energy from the elements, and span 0.35 eV, or 10% of the largest. HSE06, screened hybrid, r²SCAN+rVV10 and rev-vdW-DF2 agree on its charge at mid-gap. From the vacuum, the 2 functionals' (+1/0) levels span 0.00 eV, or 0% of HSE06's gap. From the vacuum, the 4 functionals' (0/-1) levels span 0.07 eV, or 4% of HSE06's gap. From the vacuum, the 4 functionals' (-1/-2) levels span 0.19 eV, or 10% of HSE06's gap.", "states": [{"charge": 1, "method": "HSE06", "net_spin_μB": 1, "structure": "One C lies 1.05 Å inwards and 0.06 Å sideways from a site of Se, with 3 Mo at 1.98, 2.03 and 2.05 Å and 1 Se at 2.35 Å.", "largest_moments_μB": ["Mo 0.29", "Mo 0.25", "Mo 0.09", "Mo 0.08", "Mo 0.06"], "Bader_charges_e": ["C -0.94"], "one_electron_levels_in_the_gap_eV": {"HSE06": ["1.62: up, empty, 41% on Se, 37% on Mo, 22% on C", "1.78 (×2): up, empty, 80% on Mo, 18% on Se", "0.33: down, empty, 69% on Mo, 26% on Se, 6% on C", "1.63: down, empty, 42% on Se, 36% on Mo, 22% on C"]}, "charge_correction_eV": 0.71, "nearest_atoms": ["C 0.00 0.00 0.52", "Mo 0.02 -1.86 -0.14", "Mo -1.62 1.05 -0.14", "Mo 1.64 1.04 -0.14", "Se 0.01 0.06 -1.83", "Se 3.22 0.06 1.57", "Se -3.19 0.06 1.57", "Se -1.60 -2.74 1.58", "Se 1.62 2.85 1.58", "Se 1.62 -2.75 1.59", "Se -1.60 2.86 1.59", "Mo -3.27 -1.85 -0.06", "Mo 3.29 -1.85 -0.06", "Mo 0.01 3.83 -0.07"]}, {"charge": 0, "method": "HSE06", "net_spin_μB": 0, "structure": "One C lies 0.96 Å inwards from a site of Se, with 3 Mo at 2.01 Å.", "Bader_charges_e": ["C -0.93"], "one_electron_levels_in_the_gap_eV": {"HSE06": ["1.51: empty, 40% on Se, 36% on Mo, 24% on C"], "r²SCAN+rVV10 with spin–orbit coupling": ["0.94 (×2): empty"]}, "nearest_atoms": ["C 0.00 0.00 0.60", "Mo 0.00 -1.87 -0.14", "Mo -1.62 0.93 -0.14", "Mo 1.62 0.93 -0.14", "Se 0.00 0.00 -1.87", "Se -1.60 2.78 1.57", "Se 1.61 -2.78 1.57", "Se 3.21 0.00 1.57", "Se -3.21 0.00 1.57", "Se -1.61 -2.78 1.57", "Se 1.60 2.78 1.57", "Mo 3.28 -1.89 -0.07", "Mo 0.00 3.79 -0.07", "Mo -3.28 -1.89 -0.07"]}, {"charge": -1, "method": "HSE06", "net_spin_μB": 1, "structure": "One C lies 0.77 Å inwards from a site of Se, with 3 Mo at 2.02 Å.", "largest_moments_μB": ["C 0.39", "Se 0.08", "Mo 0.08", "Mo 0.08", "Mo 0.08", "Mo 0.07", "Mo 0.07"], "Bader_charges_e": ["C -0.98"], "one_electron_levels_in_the_gap_eV": {"HSE06": ["0.75: up, filled, 43% on Mo, 35% on Se, 22% on C", "1.72: down, empty, 43% on Mo, 38% on Se, 19% on C"], "r²SCAN+rVV10 with spin–orbit coupling": ["0.66: filled", "1.23: empty"]}, "charge_correction_eV": 0.73, "nearest_atoms": ["C 0.00 0.00 0.80", "Mo 1.55 0.90 -0.13", "Mo 0.00 -1.79 -0.13", "Mo -1.55 0.90 -0.13", "Se 0.00 0.00 -1.93", "Se -1.60 2.76 1.58", "Se 1.59 -2.77 1.58", "Se 3.20 0.00 1.58", "Se -3.20 0.00 1.58", "Se -1.59 -2.77 1.58", "Se 1.60 2.77 1.58", "Mo 3.28 -1.89 -0.06", "Mo 0.00 3.79 -0.06", "Mo -3.28 -1.89 -0.06"]}, {"charge": -2, "method": "HSE06", "net_spin_μB": 0, "structure": "One C lies 0.71 Å inwards from a site of Se, with 3 Mo at 1.99 Å.", "Bader_charges_e": ["C -1.04"], "one_electron_levels_in_the_gap_eV": {"HSE06": ["1.13: filled, 44% on Mo, 37% on Se, 20% on C"], "r²SCAN+rVV10 with spin–orbit coupling": ["0.96 (×2): filled"]}, "charge_correction_eV": 2.94, "nearest_atoms": ["C 0.00 0.00 0.86", "Mo 0.00 -1.74 -0.11", "Mo 1.51 0.87 -0.11", "Mo -1.51 0.87 -0.11", "Se 0.00 0.00 -1.97", "Se -3.19 0.02 1.58", "Se -1.61 2.76 1.58", "Se 1.58 -2.78 1.58", "Se 3.20 0.02 1.58", "Se 1.61 2.76 1.58", "Se -1.58 -2.78 1.58", "Mo 0.00 3.78 -0.05", "Mo -3.27 -1.89 -0.05", "Mo 3.27 -1.89 -0.05"]}], "run_times": ["r²SCAN+rVV10 single point in our DFT code (48 atoms): 16 s on 4 vCPUs (AMD EPYC).", "r²SCAN+rVV10 rough relaxations of the search, up to eight in turn, in our DFT code, 16 runs (48 atoms): 36 to 1,089 s each on 4 vCPUs (AMD EPYC, Intel Xeon).", "relaxations with a learned potential, and not DFT (48 atoms): 3 s on one shared H100.", "relaxations with the learned potential PET-MAD, and not DFT (48 atoms): 52 s on 16 vCPUs (Intel Xeon).", "r²SCAN+rVV10 single point in our DFT code, 5 runs (108 atoms): 37 to 91 s each on 16 vCPUs (AMD EPYC).", "r²SCAN+rVV10 relaxation in our DFT code, 7 runs (108 atoms): 48 to 385 s each on 16 vCPUs (AMD EPYC, Intel Xeon).", "HSE06 single point in our DFT code (108 atoms): 18 s on one H200.", "HSE06 relaxation in our DFT code, 5 runs (108 atoms): 14 to 19 s each on one H200.", "HSE06 relaxation in our DFT code (108 atoms): 21 s on one H100.", "HSE06 search for a lower electronic state in our DFT code (108 atoms): 49 s on one H100.", "screened hybrid single point in our DFT code (108 atoms): 23 s on one H200.", "screened hybrid single point with a search for a lower electronic state in our DFT code, 2 runs (108 atoms): 47 to 113 s each on one H100.", "rev-vdW-DF2 single point in our DFT code (108 atoms): 30 s on 16 vCPUs (AMD EPYC).", "rev-vdW-DF2 relaxation with a search for a lower electronic state in our DFT code, 4 runs (108 atoms): 44 to 303 s each on 16 vCPUs (AMD EPYC, Intel Xeon).", "HSE06 search for a lower electronic state in our DFT code, 3 runs (108 atoms): 51 to 60 s each on one H200.", "r²SCAN+rVV10 search for a lower electronic state in our DFT code, 3 runs (108 atoms): 187 to 346 s each on 16 vCPUs (AMD EPYC).", "r²SCAN+rVV10 spin–orbit single point in our DFT code (108 atoms): 14 s on one H200.", "r²SCAN+rVV10 spin–orbit single point with a search for a lower electronic state in our DFT code, 3 runs (108 atoms): 18 to 36 s each on one H200.", "screened hybrid single point with a search for a lower electronic state in our DFT code, 2 runs (108 atoms): 43 to 92 s each on one H200."]}